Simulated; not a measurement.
{"material": "amorphous Be₀.₆La₀.₄O₁.₀₃N₀.₁₁ on GaN", "family": "amorphous insulators on GaN and silicon carbide", "design": {"channel": "GaN", "host": "Be", "guest": "La", "share": 0.4, "nitrogen": 0.1}, "what": "one cell of amorphous Be₀.₆La₀.₄O₁.₀₃N₀.₁₁", "formula": "Be33La22N6O57", "method": "Quenched from the melt with the learned potential PET-MAD, which also gave the vibrations, and relaxed with its cell in r²SCAN (our DFT code). The gap with vibrations is from one snapshot, so its difference from the gap at rest is noisy. A gap is at Γ. It passes over one filled level for every 20 anions, and up to as many empty ones that are spread over fewer than ten atoms. The optical permittivity is from r²SCAN in VASP.", "check_against_measurements": {"summary": "Barriers for holes were compared with 18 photoemission values from three groups, mostly of simple oxides on GaN. A change of insulator within one group's values was 0.63 eV off, against 1.03 eV for predicting no change, but among the metal oxides alone it was hardly better than predicting no change. Barriers for electrons failed the same check (1.6 eV off, no better than no change), and oxynitrides, the interface's own dipole and the other properties are unchecked.", "properties": {"barrier for holes": {"bar": "missed, with an error in a change of 0.63 eV, where 0.5 was allowed and predicting no change gives 1.03", "least_change_taken_as_resolved": "0.65 eV"}}, "failed": {"barrier for electrons": "an error in a change of 1.63 eV, against a bar of 0.50 and 1.60 for predicting no change"}}, "known_limit": "Against 12 measured cases on GaN and SiC, ten of this method's conduction edges were within about 0.8 eV, as often high as low. MgO's was about 3 eV too low, and that of an oxide of Al and Ti 1.5 eV too high. So a change in the barrier for electrons between insulators was no better than predicting none.", "caveats": ["By our own rule, a cell is partly crystallised if its cations' strongest Bragg peak is over half a perfect crystal's. Glassy ones have 0.15 to 0.4 of it, and some lie between.", "The hybrid's gaps of these glasses can miss those of real films by about 2 eV either way. Silica's is 9.9 eV against a measured 8.9 (Afanas'ev and Stesmans, 2000), and MgO's barriers on GaN are 2.3 eV for holes and 0.1 for electrons, against a measured 1.2 and 2.8 (Supardan and colleagues, 2019)."], "quench_ps": 14.1, "partly_crystallised": false, "density_g_cm3": 4.838, "optical_permittivity_zz": 3.635, "gap_ev": {"r2scan": 3.507, "hse06": 4.377, "dielectric_dependent_pbe0": 5.302, "dielectric_dependent_pbe0_with_vibrations": 5.115}, "cations": {"Be": {"anions_around": 3.515, "median_bond_angstrom": 1.625}, "La": {"anions_around": 7.273, "median_bond_angstrom": 2.523}}, "largest_force_left_ev_angstrom": 0.021, "structure_from_learned_potential": {"lattice_angstrom": [[11.455, 0.0, 0.0], [0.0, 11.455, 0.0], [0.0, 0.0, 11.455]], "sites_fractional": [["O", 0.4927, 0.9863, 0.4374], ["Be", 0.5254, 0.0604, 0.0928], ["O", 0.7487, 0.2419, 0.6945], ["O", 0.1566, 0.6497, 0.9702], ["Be", 0.3718, 0.5354, 0.2318], ["O", 0.7532, 0.7274, 0.6033], ["Be", 0.7164, 0.5359, 0.3429], ["La", 0.4035, 0.8691, 0.2368], ["O", 0.7157, 0.0123, 0.6029], ["Be", 0.3349, 0.0968, 0.778], ["La", 0.8158, 0.999, 0.9471], ["O", 0.2994, 0.4548, 0.8919], ["N", 0.4427, 0.3362, 0.6017], ["La", 0.8918, 0.8727, 0.6443], ["O", 0.6045, 0.7928, 0.2473], ["O", 0.5433, 0.0698, 0.2278], ["O", 0.97, 0.8003, 0.2053], ["O", 0.1756, 0.6588, 0.5136], ["Be", 0.1105, 0.7489, 0.5872], ["Be", 0.2077, 0.1321, 0.3254], ["O", 0.3542, 0.0909, 0.6465], ["O", 0.0597, 0.4223, 0.9238], ["O", 0.848, 0.5679, 0.3207], ["O", 0.2549, 0.2572, 0.3242], ["O", 0.0344, 0.1948, 0.5797], ["Be", 0.0769, 0.5431, 0.9914], ["La", 0.1513, 0.5243, 0.6955], ["La", 0.3795, 0.6325, 0.9799], ["Be", 0.7599, 0.1046, 0.7088], ["Be", 0.8754, 0.8898, 0.1655], ["La", 0.0465, 0.9461, 0.3638], ["Be", 0.6095, 0.4325, 0.2297], ["O", 0.8963, 0.2893, 0.8721], ["Be", 0.782, 0.0517, 0.4816], ["Be", 0.3249, 0.3867, 0.0168], ["La", 0.0506, 0.1549, 0.7655], ["O", 0.3859, 0.1035, 0.0711], ["Be", 0.5549, 0.6652, 0.2136], ["O", 0.4857, 0.7923, 0.8913], ["La", 0.1162, 0.3535, 0.2051], ["O", 0.2171, 0.06, 0.4332], ["O", 0.6441, 0.0653, 0.7967], ["O", 0.4523, 0.3211, 0.0107], ["La", 0.6529, 0.6849, 0.7903], ["O", 0.7465, 0.8643, 0.8046], ["La", 0.1602, 0.8241, 0.8466], ["O", 0.4739, 0.4471, 0.271], ["Be", 0.4394, 0.8252, 0.7682], ["N", 0.3166, 0.7762, 0.7209], ["Be", 0.738, 0.608, 0.5433], ["Be", 0.9511, 0.4878, 0.3286], ["La", 0.8319, 0.6371, 0.1314], ["O", 0.1897, 0.3115, 0.7523], ["O", 0.9429, 0.351, 0.3246], ["N", 0.8127, 0.5215, 0.8553], ["Be", 0.8414, 0.5082, 0.7153], ["Be", 0.5631, 0.122, 0.8845], ["O", 0.2932, 0.5685, 0.3522], ["O", 0.1298, 0.0889, 0.2285], ["O", 0.5397, 0.8717, 0.6867], ["O", 0.9639, 0.4472, 0.7058], ["O", 0.7694, 0.8362, 0.0886], ["Be", 0.4003, 0.6946, 0.6328], ["La", 0.8168, 0.2126, 0.2166], ["O", 0.0203, 0.9669, 0.9334], ["N", 0.4144, 0.7285, 0.4921], ["O", 0.4792, 0.5931, 0.6843], ["La", 0.1783, 0.0556, 0.0392], ["La", 0.432, 0.2586, 0.2199], ["O", 0.1725, 0.4356, 0.5212], ["Be", 0.1734, 0.5374, 0.43], ["Be", 0.2885, 0.694, 0.4238], ["Be", 0.4424, 0.8744, 0.9872], ["O", 0.0772, 0.5323, 0.3289], ["O", 0.5325, 0.213, 0.3985], ["O", 0.0081, 0.5438, 0.1063], ["La", 0.4758, 0.5021, 0.4771], ["O", 0.2417, 0.2655, 0.9877], ["O", 0.0505, 0.7151, 0.7046], ["Be", 0.539, 0.0814, 0.3567], ["Be", 0.976, 0.3176, 0.9762], ["O", 0.5797, 0.5453, 0.9209], ["Be", 0.201, 0.3528, 0.8808], ["La", 0.542, 0.1553, 0.6001], ["O", 0.6521, 0.5667, 0.209], ["O", 0.6631, 0.3336, 0.8976], ["O", 0.6528, 0.6114, 0.4399], ["La", 0.1468, 0.6755, 0.1984], ["O", 0.5427, 0.9212, 0.0649], ["N", 0.4193, 0.667, 0.1748], ["O", 0.644, 0.3275, 0.1443], ["O", 0.2318, 0.807, 0.3359], ["O", 0.866, 0.9499, 0.4524], ["O", 0.9828, 0.2546, 0.0876], ["O", 0.4354, 0.1597, 0.8496], ["Be", 0.5994, 0.2864, 0.02], ["Be", 0.3807, 0.2037, 0.9741], ["Be", 0.65, 0.9407, 0.7328], ["Be", 0.6572, 0.2697, 0.3972], ["O", 0.609, 0.141, 0.0102], ["O", 0.2895, 0.4626, 0.129], ["O", 0.312, 0.8642, 0.0312], ["O", 0.768, 0.4975, 0.6059], ["N", 0.7606, 0.1777, 0.424], ["O", 0.2252, 0.0416, 0.8303], ["O", 0.6787, 0.3978, 0.3587], ["Be", 0.6922, 0.4691, 0.9076], ["Be", 0.643, 0.8572, 0.1347], ["O", 0.0924, 0.8781, 0.5564], ["La", 0.4735, 0.4004, 0.7874], ["Be", 0.9318, 0.4309, 0.8404], ["La", 0.3104, 0.9164, 0.5479], ["Be", 0.7678, 0.2917, 0.8191], ["La", 0.8811, 0.3196, 0.5311], ["La", 0.2461, 0.2521, 0.5462], ["La", 0.6061, 0.8141, 0.4759], ["O", 0.8775, 0.0542, 0.7557], ["O", 0.8718, 0.0217, 0.1655]]}, "structure_after_r2scan": {"lattice_angstrom": [[11.048, 0.371, -0.112], [0.371, 11.291, -0.074], [-0.112, -0.074, 11.982]], "sites_fractional": [["O", 0.5054, 0.984, 0.4307], ["Be", 0.5238, 0.0424, 0.0855], ["O", 0.75, 0.2381, 0.7052], ["O", 0.1602, 0.6656, 0.9738], ["Be", 0.3841, 0.5363, 0.2367], ["O", 0.7699, 0.7053, 0.5944], ["Be", 0.7294, 0.5097, 0.3595], ["La", 0.415, 0.8675, 0.2509], ["O", 0.7287, 0.0219, 0.5935], ["Be", 0.3294, 0.1064, 0.7722], ["La", 0.8105, 0.9857, 0.9393], ["O", 0.3029, 0.466, 0.9071], ["N", 0.4286, 0.3402, 0.5918], ["La", 0.8994, 0.8577, 0.6407], ["O", 0.6346, 0.7778, 0.2499], ["O", 0.5234, 0.0614, 0.2215], ["O", 0.9885, 0.8315, 0.2186], ["O", 0.1898, 0.6608, 0.5201], ["Be", 0.1608, 0.7655, 0.6174], ["Be", 0.1937, 0.1455, 0.318], ["O", 0.3501, 0.1035, 0.6443], ["O", 0.0489, 0.4466, 0.9154], ["O", 0.858, 0.5392, 0.4212], ["O", 0.2494, 0.2659, 0.3091], ["O", 0.0448, 0.1956, 0.57], ["Be", 0.0689, 0.5686, 0.9873], ["La", 0.1222, 0.526, 0.6721], ["La", 0.395, 0.6402, 0.9956], ["Be", 0.7655, 0.0963, 0.7081], ["Be", 0.8878, 0.9069, 0.1544], ["La", 0.0467, 0.953, 0.3803], ["Be", 0.6273, 0.4178, 0.2336], ["O", 0.9102, 0.2841, 0.8767], ["Be", 0.7879, 0.0336, 0.4747], ["Be", 0.3275, 0.3887, 0.0182], ["La", 0.0473, 0.1646, 0.753], ["O", 0.3792, 0.071, 0.0372], ["Be", 0.5807, 0.6507, 0.2267], ["O", 0.3922, 0.8394, 0.8963], ["La", 0.1155, 0.3968, 0.2013], ["O", 0.2262, 0.0753, 0.422], ["O", 0.642, 0.0549, 0.7911], ["O", 0.4498, 0.3025, 0.0199], ["La", 0.6544, 0.6564, 0.7581], ["O", 0.7425, 0.8388, 0.8055], ["La", 0.1676, 0.8366, 0.8564], ["O", 0.4899, 0.4426, 0.277], ["Be", 0.4076, 0.8338, 0.7674], ["N", 0.2963, 0.786, 0.6922], ["Be", 0.7631, 0.5856, 0.5215], ["Be", 0.9892, 0.4857, 0.3901], ["La", 0.864, 0.6625, 0.2238], ["O", 0.2025, 0.3374, 0.7514], ["O", 0.9652, 0.3594, 0.3239], ["N", 0.7827, 0.4785, 0.8275], ["Be", 0.8096, 0.4573, 0.6989], ["Be", 0.5609, 0.119, 0.8798], ["O", 0.2911, 0.5692, 0.3508], ["O", 0.1001, 0.0979, 0.2393], ["O", 0.5268, 0.8602, 0.7053], ["O", 0.9495, 0.4216, 0.6949], ["O", 0.7853, 0.8344, 0.0986], ["Be", 0.3938, 0.6981, 0.6207], ["La", 0.8472, 0.2192, 0.2115], ["O", 0.0232, 0.964, 0.9464], ["N", 0.4248, 0.7314, 0.4887], ["O", 0.4658, 0.5883, 0.6768], ["La", 0.1419, 0.0779, 0.0536], ["La", 0.4333, 0.2635, 0.2147], ["O", 0.1012, 0.4531, 0.485], ["Be", 0.1616, 0.5661, 0.4211], ["Be", 0.2937, 0.7002, 0.4241], ["Be", 0.3926, 0.9181, 0.01], ["O", 0.0572, 0.5822, 0.3195], ["O", 0.5422, 0.2066, 0.3907], ["O", 0.0052, 0.5755, 0.1008], ["La", 0.4846, 0.5031, 0.4795], ["O", 0.2349, 0.275, 0.9809], ["O", 0.0617, 0.7222, 0.711], ["Be", 0.5404, 0.0765, 0.3476], ["Be", 0.9858, 0.3342, 0.9732], ["O", 0.5628, 0.5475, 0.9099], ["Be", 0.1992, 0.3732, 0.8797], ["La", 0.5462, 0.1583, 0.5926], ["O", 0.6889, 0.5451, 0.2249], ["O", 0.6548, 0.3184, 0.9087], ["O", 0.6512, 0.6061, 0.4293], ["La", 0.1676, 0.7084, 0.1816], ["O", 0.5352, 0.8967, 0.0717], ["N", 0.4381, 0.6613, 0.1871], ["O", 0.6498, 0.3102, 0.1457], ["O", 0.2338, 0.8135, 0.3461], ["O", 0.8519, 0.9096, 0.4458], ["O", 0.0004, 0.2788, 0.0845], ["O", 0.4302, 0.1685, 0.8435], ["Be", 0.5995, 0.2693, 0.0231], ["Be", 0.3706, 0.1946, 0.9665], ["Be", 0.634, 0.9199, 0.7604], ["Be", 0.6725, 0.2451, 0.3845], ["O", 0.6086, 0.1176, 0.0048], ["O", 0.3032, 0.4679, 0.1312], ["O", 0.2799, 0.8718, 0.0857], ["O", 0.7296, 0.4798, 0.5986], ["N", 0.7875, 0.1549, 0.4066], ["O", 0.218, 0.055, 0.8243], ["O", 0.6992, 0.3742, 0.3574], ["Be", 0.6718, 0.4558, 0.9061], ["Be", 0.6513, 0.8421, 0.1346], ["O", 0.1008, 0.8884, 0.5644], ["La", 0.4485, 0.3955, 0.7787], ["Be", 0.9255, 0.423, 0.8286], ["La", 0.3189, 0.9292, 0.5413], ["Be", 0.768, 0.3027, 0.8245], ["La", 0.8793, 0.3147, 0.5104], ["La", 0.2386, 0.2624, 0.5269], ["La", 0.6267, 0.8077, 0.4716], ["O", 0.8884, 0.0365, 0.7566], ["O", 0.8779, 0.0377, 0.1294]]}, "run_times": ["r²SCAN and HSE06 on the channel's crystal in our DFT code (4 atoms): 11 s on 16 vCPUs (Intel Xeon).", "melt, quench and vibrations of the glass with PET-MAD, 6 runs (118 atoms): 1,017 to 1,913 s each on 4 vCPUs (AMD EPYC, Intel Xeon).", "r²SCAN relaxation of the glass in our DFT code, 6 runs (118 atoms): 192 to 790 s each on 16 vCPUs (AMD EPYC, Intel Xeon).", "levels of the glass in our DFT code, once with HSE06 and twice with dielectric-dependent PBE0, 6 runs (118 atoms): 216 to 395 s each on 16 vCPUs (AMD EPYC, Intel Xeon).", "melt and quench of the insulator on the channel with PET-MAD, 10 runs (301 atoms): 750 to 2,170 s each on 16 vCPUs (AMD EPYC, Intel Xeon).", "r²SCAN relaxation of the stack in our DFT code, 10 runs (391 atoms): 477 to 1,384 s each on 16 vCPUs (AMD EPYC, Intel Xeon)."]}